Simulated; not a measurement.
{"title": "Ligand's substitution by a radical, on α-cristobalite SiO₂(101) with 4.9 single silanols per nm²: first SiH₂(NHtBu)₂ binds at O–H and loses NHtBu as tBuNH₂; and in this step the radical OH replaces the grafted group's H, which leaves as a radical", "sort": "ligand's substitution by a radical", "process": "Steps of this sort occur in a plasma's half-cycle of atomic layer deposition. These molecules and this surface are one of many combinations that were calculated for comparison, and need not be a working process.", "equation": "O–SiH₂(NHtBu)* + OH → O–SiH(NHtBu)(OH)* + H", "notation": "A star marks what is bound to the surface. The atoms before a grafted atom count the surface's hydrogens that its ligands have taken, and it may be bonded to more. NHtBu is tert-butylamido.", "surface": "α-cristobalite SiO₂(101) with 4.9 single silanols per nm², carrying the product of O–H* + SiH₂(NHtBu)₂ → O–SiH₂(NHtBu)* + tBuNH₂. Its Si atom is bonded to one O of the face's own", "molecules": ["SiH₂(NHtBu)₂, bis(tert-butylamino)silane (BTBAS)", "OH, hydroxyl radical"], "series": [{"series": "on α-cristobalite SiO₂(101) with 4.9 single silanols per nm²: first SiH₂(NHtBu)₂ binds at O–H and loses NHtBu as tBuNH₂; and in this step the radical OH replaces the grafted group's L, which leaves as a radical", "what_changes": "which ligand L reacts", "here": "H"}, {"series": "on α-cristobalite SiO₂(101) with 4.9 single silanols per nm²: first SiH₂(NHtBu)₂ binds at O–H and loses NHtBu as tBuNH₂; and in this step the radical R replaces the grafted group's H, which leaves as a radical", "what_changes": "the radical R", "here": "OH"}], "method": {"slab": "The slab was cut from the bulk crystal, with two sheets of tetrahedra. Its lowest layers are held at the bulk's places, and their cut bonds are capped with H. Its top was annealed with the learned potential PET-MAD-S 1.6, and r²SCAN+rVV10 then chose among several forms. The cell has r²SCAN+rVV10's own lattice constants. For this record DFT relaxed all but the 40 held atoms of the slab's 129 (Si₃₃C₄H₂₇NO₆₄), in a periodic cell of 12.86 by 12.86 Å at 99° (1.63 nm²) that is 27.5 Å high.", "dft": "Plane-wave PAW DFT in our DFT code, with a cutoff of 540 eV (around which the plane waves fade out), the Γ point alone, Gaussian smearing of 0.01 eV and a dipole correction. Each gas is one molecule in a box, at the same cutoff. Structures were converged on r²SCAN+rVV10's own forces, to 0.03 eV/Å unless a doubt says otherwise, by our optimiser, in which a learned potential only chooses the next point. Each energy is then a single point with a search for lower electronic states, magnetic ones included. The values in HSE06-D3(BJ), rev-vdW-DF2, RPBE and ωB97M-V are such single points on r²SCAN+rVV10's structures, and not those methods' own minima or saddles. RPBE has no dispersion term, so can put a state that dispersion binds, as it does a large adsorbed molecule, far too high.", "search": "Paths were searched with the potential PET-MAD (PET-MAD-S 1.6, learned from r²SCAN without spin), with D3(BJ) added. From 2 choices of reacting atoms it relaxed 224 poses with the bonds half made, tried to climb from 40 of them to saddles, and drove the bonds from 52 other starts, and found 2 paths, repeats included. 2 of the lowest paths were then tried in DFT. The record gives one that runs downhill from the gas if there is one, and otherwise the lowest, preferring those without side reactions. A lower path, or another reaction altogether, may exist. Any barrier between the gas and the path's start wasn't searched for in DFT.", "clusters": "A value “on a cluster” is the slab's in ωB97M-V, plus the named method's less ωB97M-V's on CH8NO2Si, which is cut from each structure around the reacting atoms, with H on its 4 cut bonds. A gas is its own cluster. Those runs are our DFT code's, all-electron and scalar-relativistic, with the functionals in x2c-TZVPPall with added diffuse functions, and with no counterpoise correction. CCSD(T) is on restricted Hartree–Fock orbitals, with a frozen core and frozen natural orbitals, in x2c-TZVPPall, and MP2 adds the step to x2c-QZVPPall with diffuse functions, without extrapolating. Whatever the cluster leaves out, such as most of a molecule's binding by dispersion, stays the hybrid's.", "zero_point_terms": "They are harmonic, from the vibrations of 8 atoms at and around the reacting bonds, with all the others held. Each is for r²SCAN+rVV10's own states, and needn't suit a method whose value is between others.", "warnings": "The optimiser's points go through the program's interface for dynamics, which can warn of a trajectory's energy whenever the search jumps to an unrelated structure. A real change of electronic state at a given structure shows against its single point, and is then listed as a doubt."}, "known_errors": ["This sort of step hasn't been checked against measurements. Where 17 of our saddles' energies from the gas were set against experiments, mostly for small molecules on silicon and metals, r²SCAN+rVV10 was off by 0.38 eV on average (70% of their mean size), and too low in 16. On the same structures the error was 0.30 eV (55%) in rev-vdW-DF2, 0.28 eV (51%) in RPBE.", "In 97 random steps of this kind, searched with one potential, a second search with twice the tries found a path more than 0.1 eV lower, or one with no barrier, in 16, where barriers averaged 0.9 eV. Three slower ones hadn't ended, and neither search can find a mechanism that wasn't among its routes.", "On our structures, mostly of non-metals, VASP's single points repeated 133 of r²SCAN+rVV10's barriers to 0.008 eV on average (1% of their mean size), and 159 reaction energies to 0.012 eV (1%). A finer k-mesh moved such values by under 0.01 eV on average (under 1%), and by 0.17 eV at most.", "Energies are electronic ones, extrapolated to no smearing, with no zero-point, thermal or entropy terms and no spin–orbit coupling. They hold for this slab and coverage, and the slab's size wasn't varied for this case."], "doubts": ["Some of these results are doubtful; see the notes after them."], "reacting_bonds": {"site_and_mechanism": "at the grafted Si", "bonds_to_form": ["Si112–O130"], "bonds_to_break": ["Si112–H114"]}, "outcome": "No saddle was found, and the barrier is unknown. A rough scan of the bonds' lengths rose 1.75 eV above both the path's start and the products apart.", "values": [{"quantity": "barrier", "definition": "No saddle was found, in r²SCAN+rVV10. The other methods didn't test that.", "eV": null}, {"quantity": "reaction energy, with further reactions", "definition": "The energy of the products apart less that of the reactants apart. It's negative where the step releases energy. The surface after was relaxed from this path's end, and may not be in its lowest form. It isn't that of the equation as written, since other bonds have changed too (in the surface after the step, H113–N119 formed, and Si112–H113 and Si112–N119 parted).", "eV": {"r²SCAN+rVV10": 0.04, "CCSD(T) on a cluster": -0.06, "HSE06-D3(BJ)": -0.06, "rev-vdW-DF2": -0.27, "RPBE": 0.01, "ωB97M-V": -0.16}, "agreement": "The slab's 4 methods with dispersion disagree on the sign, and span 0.31 eV. CCSD(T) on a cluster has the opposite sign to r²SCAN+rVV10.", "zero_point_term_to_add_eV": {"r²SCAN+rVV10": 0.0}}, {"quantity": "reaction energy to the lowest product found", "definition": "The same equation's energy, to the lowest product of a separate search over sites and conformers, which a learned potential proposed and DFT relaxed. No path to that product was calculated. This case's series take this value. Its route or site, before it relaxed: at the grafted Si. In it Si112 is bonded to H114, O104, O130 and N119; O130 is bonded to H131 and Si112.", "eV": {"r²SCAN+rVV10": -1.94, "HSE06-D3(BJ)": -1.92, "rev-vdW-DF2": -1.89, "RPBE": -1.55, "ωB97M-V": -1.93}, "agreement": "The slab's 4 methods with dispersion agree on the sign, and span 0.05 eV, or 3% of r²SCAN+rVV10's value. RPBE, without dispersion, has the same sign as r²SCAN+rVV10."}], "states": {"about": "All of these are r²SCAN+rVV10's, unless a key names another method. An atom's number is its place in the cell, and a bonded neighbour is any atom within about 1.3 times the sum of the covalent radii, which at a saddle can be a mere contact. Energies count from the surface before the step, with any arriving gas far away. Stiff vibrations are the harmonic ones above 1300 cm⁻¹, of the atoms around the reacting bonds alone. Atoms' moments are Hirshfeld's. A slab's gap and edges are those of the whole thin slab at its k-points, surface states and underside included, so they aren't the material's own. Where a molecule has no bound empty level, its LUMO is a state of its box. The dipole is the whole cell's, and is positive where its positive end is on top.", "in_order": [{"state": "the surface before the step", "is": "a minimum", "lengths_Å": {"Si112–H114": 1.48}, "stiff_vibrations_per_cm": [1365, 2215, 2224, 3416], "bonded_neighbours_Å": {"Si112": "H114 1.48, H113 1.48, O104 1.63, N119 1.74", "H114": "Si112 1.48"}, "bader_charges_e": {"Si112": 3.06, "H114": -0.71}, "gap_eV": {"r²SCAN+rVV10": 5.26, "HSE06-D3(BJ)": 6.12}, "band_edges_from_the_vacuum_eV": {"r²SCAN+rVV10": {"highest_filled": -6.43, "lowest_empty": -1.17}, "HSE06-D3(BJ)": {"highest_filled": -7.11, "lowest_empty": -0.99}}, "dipole_e_Å": 0.28}, {"state": "the arriving gas", "is": "a molecule of HO", "stiff_vibrations_per_cm": [3717], "bonded_neighbours_Å": {"O130": "H131 0.97"}, "bader_charges_e": {"O130": -0.56}, "moments_muB": {"molecule": 1.0, "O130": 0.96}, "homo_lumo_gap_eV": {"r²SCAN+rVV10": 2.34, "HSE06-D3(BJ)": 4.1}}, {"state": "the path's start", "is": "a minimum", "energy_eV": -2.01, "lengths_Å": {"Si112–O130": 1.65, "Si112–H114": 1.48}, "stiff_vibrations_per_cm": [2236, 2267, 3354, 3500], "bonded_neighbours_Å": {"Si112": "H113 1.47, H114 1.48, O104 1.63, O130 1.65", "H114": "Si112 1.48", "O130": "H131 0.98, Si112 1.65"}, "bader_charges_e": {"Si112": 3.1, "H114": -0.7, "O130": -1.48, "sum over the atoms from the gas": -0.83}, "moments_muB": {"cell": 1.0, "N119": 0.76}, "gap_eV": {"r²SCAN+rVV10": 3.25, "HSE06-D3(BJ)": 4.43}, "dipole_e_Å": 0.3, "other_bonds_since_the_reactants": "Si112–N119 parted"}, {"state": "the path's end", "is": "no minimum, but the point to which the atoms were dragged", "energy_eV": 1.79, "lengths_Å": {"Si112–O130": 1.64, "Si112–H114": 3.04}, "other_bonds_since_the_reactants": "Si112–N119 parted"}, {"state": "the surface after the step", "is": "a minimum", "lengths_Å": {"Si112–O130": 1.67}, "stiff_vibrations_per_cm": [1638, 3421, 3521, 3696], "bonded_neighbours_Å": {"Si112": "O104 1.66, O130 1.67", "O130": "H131 0.97, Si112 1.67"}, "bader_charges_e": {"Si112": 1.69, "O130": -1.45}, "gap_eV": {"r²SCAN+rVV10": 3.93, "HSE06-D3(BJ)": 4.83}, "band_edges_from_the_vacuum_eV": {"r²SCAN+rVV10": {"highest_filled": -6.29, "lowest_empty": -2.37}, "HSE06-D3(BJ)": {"highest_filled": -6.83, "lowest_empty": -2.0}}, "dipole_e_Å": 0.36, "other_bonds_since_the_reactants": "H113–N119 formed, and Si112–H113 and Si112–N119 parted"}, {"state": "the leaving gas", "is": "an atom of H", "bonded_neighbours_Å": {"H114": "none"}, "bader_charges_e": {"H114": 0.0}, "moments_muB": {"molecule": 1.0, "H114": 1.0}}]}, "structures": {"about": "Positions in Å of the reacting groups and the atoms that hold them, with the vacuum along +z. The slab is periodic in its plane, so two bonded atoms may be printed a cell apart. The minima and saddles are r²SCAN+rVV10's.", "the path's start": "O104 5.00 11.62 14.26; Si112 5.92 11.13 15.51; H113 5.10 11.27 16.72; H114 7.17 11.91 15.56; O130 6.29 9.53 15.36; H131 7.18 9.25 15.07", "the surface after the step": "O104 5.15 11.59 14.25; Si112 6.49 11.30 15.18; H113 3.39 10.70 15.94; O130 6.33 9.65 15.32; H131 7.16 9.17 15.51"}, "notes_on_the_results": {"doubts": ["By the path's start, Si112–N119 parted too. The equation doesn't show that, and the energies include it.", "By the surface after the step, H113–N119 formed, and Si112–H113 parted too. The equation doesn't show that, and the energies include it.", "One of the potential's lowest adsorbed complexes reacted as DFT relaxed it, by this step or another, so there may be a way with no barrier, or a deeper well before the saddle.", "The path starts where Si112–N119 parted already. No path up to there was converged, so a higher saddle may come first."]}, "run_times": ["search for the lowest product with the learned potential PET-MAD and D3(BJ), 2 runs (131 to 145 atoms): 534 to 823 s each on 16 vCPUs (AMD EPYC, Intel Xeon).", "first guesses at the step's saddles with the learned potential PET-MAD and D3(BJ) (145 atoms): 511 s on 16 vCPUs (AMD EPYC).", "relaxations with a learned potential, and not DFT (129 atoms): 70 s on one shared H100.", "checks of the proposed structures with the learned potential PET-MAD and D3(BJ) (145 atoms): 131 s on 8 vCPUs (AMD EPYC).", "r²SCAN+rVV10 relaxation in our DFT code, with the learned potential PET-MAD choosing the steps, 18 runs (112 to 131 atoms): 32 to 1,228 s each on 16 vCPUs (AMD EPYC, Intel Xeon).", "r²SCAN+rVV10 single point in our DFT code, with a search for lower electronic states, 24 runs (112 to 131 atoms): 43 to 604 s each on 16 vCPUs (AMD EPYC, AMD EPYC 9755, Intel Xeon, Intel Xeon 6975P-C).", "r²SCAN+rVV10 relaxation of a molecule in our DFT code, with the learned potential PET-MAD choosing the steps (33 atoms): 33 s on 16 vCPUs (AMD EPYC).", "r²SCAN+rVV10 single point of a molecule in our DFT code, with a search for lower electronic states (33 atoms): 30 s on 16 vCPUs (AMD EPYC).", "search for the step's paths with the learned potential PET-MAD and D3(BJ) (131 atoms): 12,624 s on 16 vCPUs (AMD EPYC).", "r²SCAN+rVV10 relaxation of a molecule in our DFT code, with the learned potential PET-MAD choosing the steps, 2 runs (1 to 2 atoms): 27 to 30 s each on 8 vCPUs (AMD EPYC).", "r²SCAN+rVV10 single point of a molecule in our DFT code, with a search for lower electronic states, 2 runs (1 to 2 atoms): 20 to 27 s each on 8 vCPUs (AMD EPYC).", "r²SCAN+rVV10 search for saddles and their ends in our DFT code, with the learned potential PET-MAD choosing the steps, 4 runs (131 atoms): 1,947 to 15,506 s each on 16 vCPUs (AMD EPYC, Intel Xeon).", "rev-vdW-DF2 single point in our DFT code, with a search for lower electronic states, 4 runs (129 to 130 atoms): 39 to 126 s each on 16 vCPUs (AMD EPYC, AMD EPYC 9755, Intel Xeon Platinum 8259CL).", "RPBE single point in our DFT code, with a search for lower electronic states, 4 runs (129 to 130 atoms): 31 to 61 s each on 16 vCPUs (AMD EPYC, AMD EPYC 9755, Intel Xeon).", "HSE06-D3(BJ) single point in our DFT code, with a search for lower electronic states, 3 runs (129 to 130 atoms): 14 to 16 s each on one H100.", "ωB97M-V single point in our DFT code, with a search for lower electronic states, 3 runs (129 to 130 atoms): 29 s each on one H100.", "rev-vdW-DF2 single point of a molecule in our DFT code, with a search for lower electronic states, 2 runs (1 to 2 atoms): 17 to 20 s each on 8 vCPUs (AMD EPYC).", "RPBE single point of a molecule in our DFT code, with a search for lower electronic states, 2 runs (1 to 2 atoms): 9 to 10 s each on 8 vCPUs (AMD EPYC).", "HSE06-D3(BJ) single point of a molecule in our DFT code, with a search for lower electronic states, 2 runs (1 to 2 atoms): 9 to 11 s each on 8 vCPUs (AMD EPYC).", "ωB97M-V single point of a molecule in our DFT code, with a search for lower electronic states, 2 runs (1 to 2 atoms): 31 to 33 s each on 8 vCPUs (AMD EPYC).", "rev-vdW-DF2 single points on 2 structures in our DFT code, with a search for lower electronic states (131 atoms): 154 s on 16 vCPUs (Intel Xeon).", "RPBE single points on 2 structures in our DFT code, with a search for lower electronic states (131 atoms): 390 s on 16 vCPUs (Intel Xeon).", "HSE06-D3(BJ) single points on 2 structures in our DFT code, with a search for lower electronic states (131 atoms): 29 s on one H100.", "ωB97M-V single points on 2 structures in our DFT code, with a search for lower electronic states (131 atoms): 62 s on one H100.", "r²SCAN+rVV10 force constants by finite differences in our DFT code, 9 runs (129 to 131 atoms): 309 to 2,252 s each on 16 vCPUs (AMD EPYC, AMD EPYC 9755, Intel Xeon, Intel Xeon 6975P-C).", "r²SCAN+rVV10 force constants by finite differences in our DFT code, 2 runs (1 to 2 atoms): 34 to 64 s each on 8 vCPUs (AMD EPYC).", "HSE06-D3(BJ) single point in our DFT code, with a search for lower electronic states (129 atoms): 13 s on one H200.", "ωB97M-V single point in our DFT code, with a search for lower electronic states (129 atoms): 36 s on one H200.", "rev-vdW-DF2 single points on 5 structures in our DFT code, with a search for lower electronic states (131 atoms): 467 s on 16 vCPUs (Intel Xeon).", "RPBE single points on 5 structures in our DFT code, with a search for lower electronic states (131 atoms): 470 s on 16 vCPUs (Intel Xeon).", "HSE06-D3(BJ) single points on 5 structures in our DFT code, with a search for lower electronic states (131 atoms): 76 s on one H100.", "ωB97M-V single points on 5 structures in our DFT code, with a search for lower electronic states (131 atoms): 137 s on one H100.", "single points of a molecule or a capped cluster in HSE06-D3(BJ), ωB97M-V, r²SCAN+rVV10, in a triple-zeta basis, in our DFT code, 5 runs (1 to 13 atoms): 3 to 30 s each on 8 vCPUs (AMD EPYC, Intel Xeon).", "CCSD(T) of a molecule or a capped cluster in a triple-zeta basis, with MP2 in a quadruple-zeta one, in our DFT code, 5 runs (1 to 13 atoms): 2 to 389 s each on 8 vCPUs (AMD EPYC, AMD EPYC 9755)."]}